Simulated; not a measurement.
{"formula": "Zr5Si3", "space_group": "P6_3/mcm", "property": "phonon spectrum", "method": {"name": "harmonic phonons by finite displacements in r²SCAN", "program": "The DFT code for the forces and phonopy 4.13 for the interpolation, with our own scripts for the force constants and sums", "known_error": "In our tests on crystals that r²SCAN makes metals without moments, the entropy at 298 K was typically 2% from the measured one and at worst 13% too low (13 crystals), the highest optical frequency at Γ, without any longitudinal shift, typically 4% and at worst 14% (14), and the zone's boundary wasn't tested."}, "notes": ["The force constants are from frozen waves at 4 distinct wavevectors, on a superlattice that is at least 11 Å across.", "The electrons are smeared by 0.15 eV, which weakens any anomaly that comes from the Fermi surface.", "The sums over the modes are given whether or not the crystal survives to each temperature, and leave out anharmonicity, thermal expansion and the electrons' part.", "The k-points can move a metal's low modes far: in our tests a denser mesh raised one by half in one metal, and made a large imaginary one real in another.", "An instability that the Fermi surface causes between the calculated wavevectors could be missed, as could a weak one to a uniform strain.", "The Debye temperature is that of a Debye spectrum with the same mean frequency, and can lie far from the usual one, which rests on the sound waves.", "The dispersion's lines are in the reciprocal axes of the conventional cell, and run from Γ up to the wave that doubles the primitive cell. A point with * is interpolated, which is least sure for the lowest branches, and can make a real mode imaginary."], "structure": {"cell": {"a": 7.997, "c": 5.573}, "sites": [["Zr", "4d", "1/3", "2/3", 0], ["Zr", "6g", 0.2543, 0, 0.25], ["Si", "6g", 0.6112, 0, 0.25]], "relaxed_in": "r²SCAN", "starting_structure": "a measured one from the Crystallography Open Database"}, "values": {"has_imaginary_modes": false, "highest_frequency_cm-1": 367, "optical_frequencies_at_gamma_cm-1": [104, 104, 124, 124, 135, 135, 148, 150, 153, 153, 155, 155, 156, 157, 158, 163, 163, 183, 190, 192, 192, 193, 193, 194, 194, 248, 256, 258, 258, 270, 270, 274, 287, 309, 318, 325, 325, 326, 326, 345, 345, 356, 356, 361, 367], "frequencies_at_zone_boundary_cm-1": {"M": [76, 80, 89, 102, 112, 119, 124, 135, 136, 137, 144, 146, 147, 148, 150, 156, 158, 159, 165, 166, 166, 174, 187, 187, 193, 195, 196, 197, 252, 252, 256, 262, 272, 273, 277, 285, 309, 313, 318, 322, 323, 325, 345, 347, 358, 361, 362, 364], "A": [103, 103, 103, 103, 128, 128, 135, 135, 135, 135, 148, 148, 148, 148, 148, 148, 164, 164, 164, 164, 176, 176, 196, 196, 202, 202, 202, 202, 204, 204, 247, 247, 254, 254, 254, 254, 308, 308, 328, 328, 328, 328, 351, 351, 351, 351, 364, 364], "L": [110, 110, 117, 117, 125, 125, 134, 134, 135, 135, 147, 147, 147, 147, 153, 153, 159, 159, 162, 162, 175, 175, 187, 187, 199, 199, 201, 201, 207, 207, 249, 249, 252, 252, 256, 256, 312, 312, 321, 321, 322, 322, 352, 352, 355, 355, 359, 359]}, "dispersion_cm-1": {"(ζ, 0, 0)": {"ζ = 0": [0, 0, 0, 104, 104, 124, 124, 135, 135, 148, 150, 153, 153, 155, 155, 156, 157, 158, 163, 163, 183, 190, 192, 192, 193, 193, 194, 194, 248, 256, 258, 258, 270, 270, 274, 287, 309, 318, 325, 325, 326, 326, 345, 345, 356, 356, 361, 367], "ζ = 1/4*": [44, 47, 79, 101, 108, 119, 127, 128, 134, 143, 146, 148, 151, 152, 154, 154, 157, 158, 163, 163, 184, 184, 187, 190, 190, 193, 195, 198, 249, 255, 256, 261, 271, 272, 275, 287, 309, 315, 322, 323, 324, 325, 345, 346, 357, 359, 362, 365], "ζ = 1/2": [76, 80, 89, 102, 112, 119, 124, 135, 136, 137, 144, 146, 147, 148, 150, 156, 158, 159, 165, 166, 166, 174, 187, 187, 193, 195, 196, 197, 252, 252, 256, 262, 272, 273, 277, 285, 309, 313, 318, 322, 323, 325, 345, 347, 358, 361, 362, 364]}, "(ζ, ζ, 0)": {"ζ = 0": [0, 0, 0, 104, 104, 124, 124, 135, 135, 148, 150, 153, 153, 155, 155, 156, 157, 158, 163, 163, 183, 190, 192, 192, 193, 193, 194, 194, 248, 256, 258, 258, 270, 270, 274, 287, 309, 318, 325, 325, 326, 326, 345, 345, 356, 356, 361, 367], "ζ = 1/3*": [90, 90, 94, 98, 98, 109, 130, 130, 136, 136, 142, 144, 151, 152, 158, 158, 160, 160, 165, 165, 172, 172, 176, 187, 189, 189, 196, 200, 252, 252, 255, 267, 267, 276, 281, 281, 309, 311, 318, 318, 325, 325, 343, 353, 353, 361, 364, 364], "ζ = 1/2": [76, 80, 89, 102, 112, 119, 124, 135, 136, 137, 144, 146, 147, 148, 150, 156, 158, 159, 165, 166, 166, 174, 187, 187, 193, 195, 196, 197, 252, 252, 256, 262, 272, 273, 277, 285, 309, 313, 318, 322, 323, 325, 345, 347, 358, 361, 362, 364]}, "(0, 0, ζ)": {"ζ = 0": [0, 0, 0, 104, 104, 124, 124, 135, 135, 148, 150, 153, 153, 155, 155, 156, 157, 158, 163, 163, 183, 190, 192, 192, 193, 193, 194, 194, 248, 256, 258, 258, 270, 270, 274, 287, 309, 318, 325, 325, 326, 326, 345, 345, 356, 356, 361, 367], "ζ = 1/4*": [57, 57, 86, 118, 118, 123, 123, 134, 134, 137, 146, 151, 151, 151, 151, 152, 157, 162, 162, 164, 179, 179, 183, 191, 196, 196, 202, 202, 245, 250, 251, 254, 254, 264, 264, 264, 308, 313, 326, 326, 327, 327, 347, 347, 355, 355, 363, 365], "ζ = 1/2": [103, 103, 103, 103, 128, 128, 135, 135, 135, 135, 148, 148, 148, 148, 148, 148, 164, 164, 164, 164, 176, 176, 196, 196, 202, 202, 202, 202, 204, 204, 247, 247, 254, 254, 254, 254, 308, 308, 328, 328, 328, 328, 351, 351, 351, 351, 364, 364]}}, "density_of_states": {"bin_width_cm-1": 20, "percent_of_modes": [0, 0, 0, 1, 2, 6, 11, 16, 8, 12, 2, 1, 10, 5, 0, 5, 7, 8, 4]}, "mean_frequency_cm-1": 214, "mean_frequency_by_element_cm-1": {"Zr": 170, "Si": 289}, "debye_temperature_of_the_mean_frequency_K": 411, "widest_gap_cm-1": 21, "branch_groups": [{"branches": 36, "range_cm-1": [0, 287], "kinetic_energy_percent": {"Zr": 79, "Si": 21}}, {"branches": 6, "range_cm-1": [308, 328], "kinetic_energy_percent": {"Si": 87, "Zr": 13}}, {"branches": 6, "range_cm-1": [343, 367], "kinetic_energy_percent": {"Si": 89, "Zr": 11}}], "zero_point_energy_meV_per_atom": 39.9, "vibrational_free_energy_meV_per_atom": {"50 K": 40, "100 K": 38, "200 K": 24, "298 K": 0, "600 K": -114, "1000 K": -325}, "vibrational_entropy_J_per_K_mol_atoms": {"50 K": 1.5, "100 K": 7.2, "200 K": 18.8, "298 K": 27.4, "600 K": 43.9, "1000 K": 56.5}, "isochoric_heat_capacity_J_per_K_mol_atoms": {"50 K": 4.3, "100 K": 12.7, "200 K": 20.2, "298 K": 22.6, "600 K": 24.3, "1000 K": 24.7}, "isochoric_specific_heat_at_298_K_J_per_g_K": 0.335, "mean_on_site_force_constant_N_per_m": {"Zr": 173, "Si": 146}, "rms_displacement_along_one_axis_at_298_K_Å": {"Zr": 0.064, "Si": 0.072}, "rms_displacement_along_one_axis_at_0_K_Å": {"Zr": 0.035, "Si": 0.048}, "rms_displacement_by_axis_at_298_K_Å": {"Zr": {"c": 0.067, "perpendicular to c": 0.062}, "Si": {"c": 0.083, "perpendicular to c": 0.066}}}, "measured": ["Measured: Debye temperature 434 K (calorimetric, low-temperature specific heat)."], "ground_state": {"method": "r²SCAN", "program": "dft", "energy_above_hull_meV_per_atom": 22, "magnetic_order": "none"}, "notes_on_the_results": {"notes": ["The zone's boundary is listed only where a wave doubles the cell. The softest mode there has 85% of its kinetic energy on Zr and 15% on Si, and moves the atoms mostly along c."]}, "run_times": {"this_property": ["r²SCAN single point (16 atoms, 288 k-points): 12 s on 4 vCPUs (AMD EPYC).", "r²SCAN single point, 24 runs: from 30 s (16 atoms, 288 k-points) to 2.0 min (32 atoms, 144 k-points) on 16 vCPUs (AMD EPYC), summing to 28 min.", "phonopy, phonon spectrum and thermal properties from given force constants (16 atoms): 2 s on 4 vCPUs (AMD EPYC).", "phonopy, phonon density of states from given force constants (16 atoms): 2 s on 4 vCPUs (AMD EPYC).", "phonopy, phonon dispersion from given force constants (16 atoms): 2 s on 4 vCPUs (AMD EPYC).", "Together these used 7.5 vCPU-hours."]}}